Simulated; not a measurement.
{"formula": "La2TmCuS5", "space_group": "Cmc2_1", "property": "band gap", "method": {"name": "HSE06, without phonons or spin–orbit coupling", "program": "our DFT code", "known_error": "In our tests on 80 compounds of Cu or Ag, HSE06 missed the measured gap by 0.35 eV on average, and was usually too narrow."}, "notes": ["Real 4f levels can lie within the gap, and absorb light below it.", "Coordinates of k are in the reciprocal axes of the conventional cell.", "The remaining notes are on the crystal's structure and ground state.", "Tm is calculated as trivalent, with its 4f electrons held in the core, so their moment and levels are left out. Its PAW file is pslibrary's, regenerated with an added f projector that was set by agreement with VASP.", "r²SCAN puts Cu's and Ag's filled d levels too high, so such a compound's gap is typically 0.6 to 1.1 eV too narrow, and can close."], "caution": "The crystal's structure or ground state is in some doubt; see the notes after the results.", "structure": {"cell": {"a": 3.959, "b": 16.49, "c": 12.008}, "sites": [["La", "4a", 0, 0.1173, 0], ["La", "4a", 0, 0.117, 0.3516], ["Tm", "4a", 0, 0.1808, 0.6707], ["Cu", "4a", 0, 0.4472, 0.2669], ["S", "4a", 0, 0.0209, 0.6779], ["S", "4a", 0, 0.3022, 0.0159], ["S", "4a", 0, 0.3098, 0.3273], ["S", "4a", 0, 0.3439, 0.6761], ["S", "4a", 0, 0.4961, 0.939]], "relaxed_in": "r²SCAN", "starting_structure": "a calculated one from the Alexandria database"}, "values": {"band_gap_eV": 0.34, "gap_type": "indirect", "valence_top_at": "Γ", "conduction_bottom_at": "zone-boundary point k = (0, 1, 0)", "least_direct_gap_eV": 0.42, "least_direct_gap_at": "zone-boundary point k = (0, 1, 0)"}, "ground_state": {"method": "r²SCAN", "program": "our DFT code", "energy_above_hull_meV_per_atom": 4, "band_gap_eV": 0.0, "magnetic_order_without_4f_moments": "none"}, "notes_on_the_results": {"notes": ["The remaining notes are on the crystal's structure and ground state.", "The crystal's relaxation moved far from the starting structure."]}, "run_times": {"this_property": ["Our DFT code, HSE06 single point with band energies, 2 runs (18 atoms, 81 k-points): 6.9 min (bands at 5 k-points) and 7.0 min (bands at 4 k-points) on 32 vCPUs (Intel Xeon).", "Our DFT code, HSE06 single point (18 atoms, 81 k-points): 3.1 min on 32 vCPUs (Intel Xeon).", "Together these used 9.1 vCPU-hours."]}}